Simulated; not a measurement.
{"formula": "V7O13", "space_group": "P1", "property": "band gap", "method": {"name": "HSE06, without phonons or spin–orbit coupling", "program": "dft", "known_error": "In our tests on seven magnetic oxides of Ti or V, HSE06's gap was 0.9 to 2.2 eV wider than the measured one."}, "notes": ["The least direct gap is taken within one spin.", "HSE06 can hold up moments and open a false gap in a compound that is really a metal, as many with one d electron or a mixed valence are.", "Coordinates of k are in the reciprocal axes of the conventional cell.", "The remaining notes are on the crystal's structure and ground state.", "r²SCAN+U can choose the wrong magnetic order, or give one to a crystal that really has none."], "structure": {"cell": {"a": 5.478, "b": 6.966, "c": 11.205, "alpha": 96.47, "beta": 89.62, "gamma": 108.21}, "sites": [["V", "1a", 0, 0, 0], ["V", "1a", 0.002, 0.2068, 0.2571], ["V", "1a", 0.1692, 0.2186, 0.5595], ["V", "1a", 0.1795, 0.714, 0.567], ["V", "1a", 0.3723, 0.2443, 0.8452], ["V", "1a", 0.4167, 0.7606, 0.8579], ["V", "1a", 0.5748, 0.4688, 0.4107], ["V", "1a", 0.5726, 0.7701, 0.1524], ["V", "1a", 0.5788, 0.9828, 0.413], ["V", "1a", 0.5852, 0.2721, 0.1446], ["V", "1a", 0.7832, 0.4893, 0.698], ["V", "1a", 0.7799, 0.9886, 0.7028], ["V", "1a", 0.9846, 0.5041, 0.9868], ["V", "1a", 0.9957, 0.7079, 0.2637], ["O", "1a", 0.0252, 0.0848, 0.8432], ["O", "1a", 0.0784, 0.9606, 0.5966], ["O", "1a", 0.1191, 0.7772, 0.9526], ["O", "1a", 0.1626, 0.6625, 0.7159], ["O", "1a", 0.2067, 0.7909, 0.3833], ["O", "1a", 0.2466, 0.6526, 0.1484], ["O", "1a", 0.2763, 0.4805, 0.5009], ["O", "1a", 0.2871, 0.4822, 0.9082], ["O", "1a", 0.3326, 0.3232, 0.2607], ["O", "1a", 0.3713, 0.1808, 0.0259], ["O", "1a", 0.4196, 0.3208, 0.6926], ["O", "1a", 0.4636, 0.1885, 0.456], ["O", "1a", 0.4926, 0.0236, 0.8102], ["O", "1a", 0.5418, 0.8827, 0.5618], ["O", "1a", 0.5953, 0.0419, 0.2297], ["O", "1a", 0.6373, 0.8492, 0.997], ["O", "1a", 0.6633, 0.7301, 0.3232], ["O", "1a", 0.6769, 0.718, 0.7582], ["O", "1a", 0.7381, 0.5585, 0.1108], ["O", "1a", 0.7583, 0.4152, 0.8721], ["O", "1a", 0.8197, 0.5643, 0.5336], ["O", "1a", 0.8424, 0.4202, 0.2946], ["O", "1a", 0.8982, 0.2596, 0.6528], ["O", "1a", 0.9179, 0.2553, 0.0811], ["O", "1a", 0.9311, 0.1242, 0.4112], ["O", "1a", 0.9892, 0.9366, 0.1783]], "relaxed_in": "r²SCAN+U (U = 1 eV on V)", "starting_structure": "a calculated one from the Materials Project"}, "values": {"band_gap_eV": 1.18, "gap_type": "indirect", "valence_top_at": "zone-boundary point k = (0.5, −0.5, 0.5)", "conduction_bottom_at": "zone-boundary point k = (0, 0, 0.5)", "least_direct_gap_eV": 1.26, "least_direct_gap_at": "zone-boundary point k = (0.5, −0.5, 0.5)", "sizes_of_the_largest_moments_within_atomic_spheres_μB": {"V": 1.43}}, "ground_state": {"method": "r²SCAN+U", "program": "dft", "energy_above_hull_meV_per_atom": 4, "band_gap_eV": 0.17, "magnetic_order": "ferromagnetic"}, "notes_on_the_results": {"notes": ["Both edges belong to the majority spin."]}, "run_times": {"this_property": ["HSE06 single point with band energies, 2 runs (40 atoms, 24 k-points, bands at 7 k-points, spin-polarised): 3.3 to 3.6 min each on 32 vCPUs (AMD EPYC)."]}}